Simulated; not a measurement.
{"formula": "Ru", "space_group": "P6_3/mmc", "property": "dilute substitutional solute", "of": {"solute": "Mn"}, "method": {"name": "r²SCAN supercell, relaxed in a fixed cell and corrected for its strain", "program": "dft", "known_error": "In pure non-magnetic metals, plain r²SCAN missed 22 measured heats of solution by 0.13 eV on average and up to 0.5, 32 changes of volume by 0.6 Å³ and up to 3.8, with transition metals' the worst, and 18 bindings with a vacancy by 0.07 eV and up to 0.2, and all three heats at saturation were 0.3 to 0.7 eV too high."}, "notes": ["One atom of Mn took the place of one of Ru in a supercell of 48 atoms that repeats every 9.4 Å, and the atoms were relaxed in the fixed cell.", "No site between the atoms was calculated. Each relaxation kept its starting symmetry, so a lower form with less would have been missed. Zero-point motion and the entropy of vibrations are left out."], "values": {"replaces": "Ru", "heat_of_solution_from_its_element_eV": 0.04, "heat_of_solution_at_saturation_eV": 0.29, "change_of_volume_Å3_per_solute_atom": -0.3, "solute_moment_μB": 3.2}, "structure": {"cell": {"a": 2.704, "c": 4.261}, "sites": [["Ru", "2c", "1/3", "2/3", 0.25]], "relaxed_in": "r²SCAN", "starting_structure": "a measured one from the Crystallography Open Database"}, "ground_state": {"method": "r²SCAN", "program": "dft", "energy_above_hull_meV_per_atom": 0, "magnetic_order": "none"}, "notes_on_the_results": {"notes": ["Its heat of solution is 0.04 eV, counted from antiferromagnetic δ-Mn (space group Im-3m, lower in r²SCAN than its usual form). At saturation the heat is 0.29 eV, with a chemical potential, counted from the element at 0 K, of −0.24 eV for Mn, in equilibrium with solid MnRu (structure by analogy). That heat depends on how stable solid MnRu really is, for which only a predicted structure was used. The higher that is, the less dissolves.", "Relaxing moves the nearest atoms: 12 Ru by under 0.01 Å on average. By the cell's stress and the host's bulk modulus, each atom of Mn would shrink the crystal by 0.3 Å³, or 3% of a mean atom's volume. The Mn has a moment of 3.17 μB. A real solute's may fluctuate or be screened, which this calculation can't show, and its size and heat depend on it. The cell has a net moment of 1.77 μB, along the solute's. The host's largest moments, up to 0.13 μB, are on 6 Ru at 2.6 Å and 2 Ru at 5.4 Å from the solute's site."]}, "run_times": {"this_property": ["Choice of a supercell: 3 s on 16 vCPUs (AMD EPYC).", "r²SCAN single point, 3 runs (2 atoms, 5,184 k-points): 7 to 11 s each on 4 vCPUs (AMD EPYC), summing to 25 s.", "r²SCAN single point, 2 runs (48 atoms, spin-polarised): 96 s (3×3×3 k-mesh) and 3.5 min (6×6×6 k-mesh) on 16 vCPUs.", "r²SCAN relaxation in a fixed cell, 3 runs (48 atoms, 3×3×3 k-mesh): from 24 s (4 steps) to 2.3 min (spin-polarised, 5 steps) on 16 vCPUs (AMD EPYC), summing to 3.3 min.", "Together these used 2.3 vCPU-hours.", "Its runs, timed or not, include those on the perfect crystal, but not any shared ones behind its elements' energies and its competing phases."]}}